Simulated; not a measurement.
{"formula": "Ba4Sn3O10", "space_group": "I4/mmm", "property": "point defect", "of": {"defect": "Cl on O's site", "site": ["O", "4e", 0, 0, 0.2078]}, "method": {"name": "r²SCAN supercell at one k-point, searched from several starting structures in PBEsol, relaxed in VASP, given its energies by single points in our DFT code, corrected for its size, and set against HSE06's band edges", "program": "VASP 6.6.1 for the supercells' structures, with our DFT code for their energies, our DFT code for the band edges and the permittivity, and pydefect 0.10.1 for the correction", "known_error": "Twenty donors' levels were 0.15 eV from measured ones on average, but the seven deeper than 0.1 eV were 0.4 off and the worst 1.4; formation energies were 0.5 eV off for Schottky and Frenkel pairs, nearly all in halides, and a like calculation of neutral oxygen vacancies was 0.8 eV off. All those tests but the oxygen vacancies' had VASP's energies for the supercells, and not our DFT code's. The cells weren't relaxed again in our DFT code, which would usually change the energies only slightly."}, "notes": ["The remaining notes are on the crystal's structure and ground state.", "The gap of an oxide of Zn, Cd, In or tetravalent Sn in r²SCAN is often half the real one."], "caution": "Some of these results are doubtful; see the notes after them.", "values": {"host_band_gap_eV": 3.13, "stable_charges": [1, 0], "further_charges_may_be_stable": true, "transition_levels": [{"charges": "+1/0", "above_valence_band_eV": 3.11, "below_conduction_band_eV": 0.01, "kind": "shallow donor"}], "formation_energy_with_fermi_level_at_valence_band_top_eV": {"+1": -1.25, "0": 1.86}, "formation_energy_with_fermi_level_in_mid_gap_eV": 0.31, "growth_for_these_energies": {"favours_the_defect": "most", "chemical_potentials_from_elements_at_0_K_eV": {"Cl": -3.05, "O": -3.16}, "in_equilibrium_with": ["elemental Sn", "solid BaSnO₃ from the Materials Project", "solid Ba₄OCl₆ from the Materials Project"]}}, "structure": {"cell": {"a": 4.143, "c": 29.83}, "sites": [["Ba", "4e", 0, 0, 0.2969], ["Ba", "4e", 0, 0, 0.4313], ["Sn", "2a", 0, 0, 0], ["Sn", "4e", 0, 0, 0.1387], ["O", "4c", 0, 0.5, 0], ["O", "4e", 0, 0, 0.0692], ["O", "4e", 0, 0, 0.2078], ["O", "8g", 0, 0.5, 0.1379]], "relaxed_in": "r²SCAN", "starting_structure": "a calculated one from the Alexandria database"}, "ground_state": {"method": "r²SCAN", "program": "our DFT code", "energy_above_hull_meV_per_atom": 0, "magnetic_order": "none"}, "notes_on_the_results": {"notes": ["Charges from +1 to −1 were calculated, in a supercell of 85 atoms whose images lie 9.3 Å apart. There, at one mean-value k-point, away from Γ, VASP relaxed eleven defect structures with PBEsol, and then, with r²SCAN, the best at each charge that the defect held. A relaxation stops, often at its first step in the second functional, once it is predicted to gain under 4 meV more in the first or 8 meV in the second, and that gain is counted. One that runs out of steps may have up to 50 meV left. The size correction (after Kumagai and Oba) uses a static permittivity of 14.9 to 18.6 by axis. Of three sites it is on the one that is lowest at a charge of +1, by 1.22 and 1.54 eV in PBEsol. Its other charges were started only there, and on another site its levels may differ. Of the four sites that O has, only three were calculated.", "Aligned by the mean electrostatic potential, HSE06's valence-band top lies 0.82 eV below r²SCAN's, and its conduction-band bottom 0.14 eV above r²SCAN's, whose gap is 2.17 eV with the supercell's settings. These values leave out spin–orbit coupling, which hardly changes the ground state's gap. Unless it is said below, a deep level stays put while those edges move, so its depth changes by that edge's shift.", "The formation energies and levels are from single points in our DFT code with r²SCAN, at the same k-point, on the structures that VASP relaxed: the perfect cell's and the defect's at a charge of +1. The elements' energies are our DFT code's too, as the chemical potentials are. The structures, the spins, the orbitals that decide which states count and the band masses are VASP's. So are r²SCAN's own gap and band edges above.", "The level (+1/0) is shallow: no deeper state of its electron was found by a search that began in PBEsol, and a hydrogen-like model with a calculated band mass of 0.34 free-electron masses binds it by roughly 0.015 eV.", "At a charge of +1, it has 1 Sn at 2.53 Å, 5 Ba at 2.76 to 3.10 Å and 4 O at 3.08 Å, where O had 1 Sn at 2.06 Å, 5 Ba at 2.66 to 2.93 Å and 4 O at 2.94 Å, and lies 0.3 Å off the site.", "At a charge of −1 the extra electrons spread widely from each of the search's usual starting structures that settled in PBEsol, whose conduction band lies too low. So three distorted starting structures were relaxed again at a k-point where that band lies 1.40 eV higher. None gave a settled structure with those electrons localised in the gap. A DX centre isn't ruled out.", "Cl₂ and O₂ are taken as no richer than at 1000 K and 1 bar, and all else is at 0 K. With the Fermi level less than 1.25 eV above the valence-band top its energy is below zero, so it would form until it had pushed the Fermi level back. The supercell's shape and volume were held, and the strain around this Cl reaches its images, so the formation energies may be too high or too low.", "Only the nearest neighbours are listed, so longer bonds may be left out. HSE06 often makes so wide a gap too narrow, by a few tenths of an eV or, in the widest, by over 2 eV, so levels may lie further from one edge or both than is given, and one just inside the true gap may be missed. The edges' error also passes into the formation energies of charged states, and of those with a shallow or localised carrier."]}, "run_times": {"this_property": ["Our DFT code, r²SCAN single point, 3 runs: from 8 s (17 atoms, 49 k-points) to 71 s (85 atoms, 1 k-point, charged cell) on 4 vCPUs, summing to 1.8 min.", "Our DFT code, HSE06 single point with band energies (17 atoms, 49 k-points, bands at 2 k-points): 71 s on 16 vCPUs (AMD EPYC).", "Our DFT code, r²SCAN single point with band energies (17 atoms, 81 k-points, bands at 4 k-points): 13 s on 4 vCPUs (AMD EPYC).", "Our DFT code, r²SCAN DFPT Γ-point phonons, permittivity and Born charges with their ground state (17 atoms, 81 k-points, further k-points of its own for the field's response): 46 s on 16 vCPUs (AMD EPYC).", "pydefect, finite-size charge corrections, 11 runs: 2 to 3 s each on 4 vCPUs (AMD EPYC), summing to 25 s.", "Its runs, timed or not, include those on the perfect crystal, and any on an element, but not those behind its hull of competing phases."]}}